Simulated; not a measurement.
{"formula": "MoRh", "space_group": "Pmma", "property": "surface energy and work function", "of": {"face": "(1 0 1)", "termination": "Mo, with Rh at 1.12 Å beneath it as cut"}, "method": {"name": "r²SCAN on a slab", "program": "dft", "known_error": "In our r²SCAN tests, work functions were 0.2 eV too low on average and up to 0.7 (37 faces of 16 crystals), and five elements' mean surface energies within 21% of measurement; compounds' are untested."}, "notes": ["The surface stress is rough: in our test on one face of a metal, it went from 0.8 to 1.9 N/m with the mesh and the thickness.", "The cut breaks 44.9 Mo–Rh (2.70 to 2.78 Å), 5.6 Mo–Mo (2.75 Å) and 5.6 Rh–Rh (2.76 Å) bonds per nm², for the two new faces together.", "The slab is bare and stoichiometric. A learned potential (PET-OMat) chose its cut and starting positions, from which r²SCAN relaxed it. A reconstruction may have been missed, and no other thickness was tried."], "values": {"surface_energy_J_per_m2": 2.97, "work_function_eV": 4.42, "tensile_surface_stress_averaged_over_directions_N_per_m": 0.7, "outer_atoms_move_out_from_slab_middle_A": {"Mo": -0.27}}, "structure": {"cell": {"a": 4.406, "b": 2.734, "c": 4.807}, "sites": [["Mo", "2e", 0.25, 0, 0.1709], ["Rh", "2f", 0.25, 0.5, 0.6738]], "relaxed_in": "r²SCAN", "starting_structure": "a calculated one from the Materials Project", "slab": {"atoms": 20, "thickness_A": 16.2, "surface_cell": {"a": 2.73, "b": 6.52, "gamma": 90.0}}}, "ground_state": {"method": "r²SCAN", "program": "dft", "energy_above_hull_meV_per_atom": 0, "magnetic_order": "none"}, "run_times": {"this_property": ["The learned potential PET-OMat, first guess at the structure, which DFT may not use (4 atoms): 12 s on 4 vCPUs (Intel Xeon).", "The learned potential PET-OMat, screening and relaxations of candidate slabs, 3 runs (at most 112 atoms): from 28 s (1 face) to 83 s (12 faces) on 16 vCPUs (AMD EPYC), summing to 2.5 min.", "r²SCAN relaxation in a fixed cell, 3 runs (cell with vacuum, 4 steps): from 38 s (12 atoms, 126 k-points) to 2.3 min (20 atoms, 84 k-points) on 16 vCPUs (AMD EPYC), summing to 3.8 min.", "r²SCAN single point, 3 runs (cell with vacuum): from 8 s (12 atoms, 260 k-points) to 62 s (20 atoms, 180 k-points) on 16 vCPUs (AMD EPYC), summing to 94 s.", "r²SCAN single point, 3 runs (4 atoms): from 31 s to 42 s (both of those: 3,600 k-points) on 4 vCPUs, summing to 1.9 min.", "Together these used 2.2 vCPU-hours.", "These runs were for 3 cuts of its faces together."]}}